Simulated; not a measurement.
{"property": "adsorption energy", "adsorbate": "phenol", "adsorbate_name": "phenol", "adsorbate_formula": "C6H6O", "surface": "bare C54-TiSi₂(001)", "series": ["Adsorption of water and the alcohols, ROH, on bare C54-TiSi₂(001), changing the group R", "Adsorption of substituted benzenes on bare C54-TiSi₂(001), changing the substituent", "Adsorption of phenol on bare silicides and aluminides, changing the compound"], "definition": "The energy of the slab with one adsorbate, less those of the relaxed clean slab and the free adsorbate, so that a negative one means binding. It has no zero-point, thermal or spin–orbit term.", "method": "Plane-wave PAW DFT, with a dipole correction and Gaussian smearing of 0.2 eV, extrapolated to none. r²SCAN+rVV10 relaxed the slabs at a cutoff of 570 eV with a shifted 2×2 mesh, and their energies are single points with a Γ-centred 3×3 mesh. rev-vdW-DF2, vdW-DF2 and optB88-vdW each relaxed the lowest structure and its references again, with no search of its own (so a looser form may be lower in it) and with the slab scaled to its own lattice, at 510 eV (570 for vdW-DF2 and optB88-vdW). The free adsorbate is in a box, at Γ with 0.01 eV of smearing, relaxed from a conformer that the learned potential OrbMol chose. The DFT code's cutoffs are the middle of a smooth edge, and its single points have its search for lower electronic states. The slab's runs have no spin.", "slab": "The slab was cut from the bulk crystal, with 4 atomic layers. The lowest 2 are held at the bulk's places. Its cell has 32 Ti and 64 Si, and one adsorbate on one side, which is 0.64 per nm².", "search": "The learned potential PET-MAD with D3 and another learned potential proposed poses from 240 starts and 64 further moves. DFT took a few steps in 10 trials, and went on to relax 4. The search was for the whole molecule, and didn't look for its reactions, whose products may lie much lower. Starts were put in contact, so a barrier may lie between the gas and a structure here.", "known_errors": "This sort of face wasn't checked against measurements. On others r²SCAN+rVV10 mostly bound small adsorbates too strongly, with mean errors of 23% for atoms, radicals and CO on bare metals, 31% for other molecules there and 41% on bare conducting compounds. Against the RPA on its own structures, on Cu, Ru, Mo and TiN, r²SCAN+rVV10 bound molecules more strongly by 0.42 eV on average (44%, in 38 cases), and atoms and radicals by 0.45 eV (12%, in 17). rev-vdW-DF2 did so by 21% and 13%. In 70 random cases, two searches that were at least as thorough as this one differed by over 0.05 eV in five (by up to 1.2 eV, or about 50%), and in a sixth only one of them found a minimum with the molecule whole. So a lower structure is missed in a few per cent or more. In 25 cases, 1.3 to 2 times the area moved the energy by 0.02 eV on average (1%), and 0.19 at most. On ten metallic faces two more held layers moved CO's and O's energies by 0.06 eV on average (2%), and by 0.13 at most.", "notes": ["This four-layer slab takes a slight (2×1) distortion, which is calculated and not a measured one.", "The energies here count from a higher, metastable form."], "adsorption_energy_eV": {"r²SCAN+rVV10": -1.37, "rev-vdW-DF2": -1.33, "vdW-DF2": null, "optB88-vdW": -1.32}, "why_null": {"vdW-DF2": "The slab doesn't keep its form in that functional, where atoms of the clean one moved by up to 1.2 Å."}, "agreement": "The 3 functionals agree on the sign. They span 0.05 eV, or 4% of r²SCAN+rVV10's value.", "log10_of_the_desorption_rate_per_s": {"about": "Only an estimate, which takes the binding energy for the barrier. Its prefactor of 1e16 per second is assumed, and could be off by two or three powers of ten. Each 0.1 eV of error in the energy is about another, and r²SCAN+rVV10 mostly binds too strongly, so the true rate is probably higher, and may lie outside the range. A reaction may come first.", "150 °C": {"r²SCAN+rVV10": 0, "range_over_the_functionals": [0, 0]}, "300 °C": {"r²SCAN+rVV10": 4, "range_over_the_functionals": [4, 4]}}, "in_r²SCAN+rVV10": {"geometry": {"about": "A bond here is a distance within 0.4 Å of the sum of two covalent radii, or 0.3 Å with H.", "binding": "Its O is bonded to 1 Ti of the surface; 2 of its C are each bonded to 1 Ti of the surface; 2 of its C are each bonded to 1 Si of the surface.", "bonds_to_the_surface": {"adsorbate O (which had bonds to 1 C and 1 H) to surface Ti": {"ang": [2.19], "bond_index_ICOBI": [0.29]}, "adsorbate C (which had bonds to 2 C and 1 H) to surface Ti": {"ang": [2.45, 2.67], "bond_index_ICOBI": [0.24, 0.16]}, "adsorbate C (which had bonds to 2 C and 1 H) to surface Si": {"ang": [1.98], "bond_index_ICOBI": [0.71]}, "adsorbate C (which had bonds to 2 C and 1 O) to surface Si": {"ang": [2.04], "bond_index_ICOBI": [0.63]}}, "height_of_its_lowest_C_over_the_outermost_Si_and_Ti_ang": 1.94, "its_most_changed_bonds_free_and_adsorbed_ang": {"C–C": [[1.392, 1.517], [1.387, 1.487], [1.392, 1.463], [1.389, 1.439]], "C–O": [[1.364, 1.472]], "C–H": [[1.083, 1.1], [1.082, 1.085], [1.083, 1.084], [1.083, 1.083]]}, "largest_move_in_the_slab_but_for_H_ang": {"Si": 0.28}, "shortest_distance_to_its_periodic_images_ang": 7.06}, "parts_of_the_energy_eV": {"straining_the_slab": 0.36, "straining_the_adsorbate": 2.91, "joining_the_two_in_those_shapes": -4.64}, "rVV10's_term_within_the_whole_eV": -0.56, "bader_charges_e": {"net_on_the_adsorbate's_atoms": -1.5, "at_its_closest_bonds_before_and_after": {"adsorbate O (which had bonds to 1 C and 1 H)": [-1.15, -1.16], "adsorbate C (which had bonds to 2 C and 1 O)": [0.53, -0.1], "surface Si": [-0.58, 0.18], "adsorbate C (which had bonds to 2 C and 1 H)": [-0.01, -0.2]}}, "dipole_of_the_free_adsorbate_debye": 1.26, "work_function_clean_and_covered_eV": [3.84, 3.65], "d_band_centre_of_the_clean_site_from_the_fermi_level_eV": {"Ti": 0.96}, "other_relaxed_structures": [{"binding": "Its O is bonded to 1 Ti of the surface.", "closest_bonds": ["adsorbate O (which had bonds to 1 C and 1 H) to surface Ti, 2.30 Å"], "energy_from_the_same_zero_eV": -1.25}], "structure": {"about": "In Å, from the slab's nearest atom, with z along the outward normal.", "cell_ang": [[12.547, 0.0, 0.0], [-1.763, 12.492, 0.0], [0.0, 0.0, 27.0]], "adsorbate": ["O 2.42 -1.30 1.88", "C 1.10 -1.93 1.76", "C 0.09 -0.80 1.81", "C -1.28 -1.32 2.05", "C -1.50 -2.64 2.44", "C -0.40 -3.47 2.86", "C 0.88 -3.06 2.66", "H 3.07 -2.00 2.07", "H 0.39 -0.04 2.55", "H -2.07 -0.59 2.20", "H -2.51 -2.95 2.67", "H -0.62 -4.41 3.36", "H 1.72 -3.64 3.02"], "nearest_atoms_of_the_slab": ["Si 0.00 0.00 0.00", "Si 1.00 -2.78 -0.09", "Ti 2.92 -0.62 -0.13", "Ti -1.85 -2.19 -0.17", "Si -2.50 0.53 -0.18", "Si 3.65 -3.39 -0.17", "Si -0.84 -4.58 -0.18", "Si -3.39 -4.51 -0.21", "Si 5.55 -1.30 -0.21", "Si -4.50 -1.43 -0.22", "Si 1.94 1.79 -0.21", "Ti 1.82 -5.30 -0.24"]}}, "as_the_other_functionals_relaxed_it": {"rev-vdW-DF2": {"lattice_longer_by_percent": 0.6, "bond_from_its_O_to_Ti_ang": 2.21}, "optB88-vdW": {"lattice_longer_by_percent": 1.0, "binding": "Its O is bonded to 1 Ti of the surface; 2 of its C are each bonded to 1 Si of the surface; 2 of its C are each bonded to 1 Ti of the surface.", "bond_from_its_O_to_Ti_ang": 2.22}}, "orbital_levels_from_the_vacuum_eV": {"about": "An empty level within 1.2 eV of the vacuum is left out.", "r²SCAN+rVV10": {"free_adsorbate": {"highest_filled": -5.7}}}, "runs_below": "They are those on the slab with its adsorbate, and any that ran out of memory. The references' had like inputs, and are left out with their warnings. The first steps were stopped after six on purpose, which the DFT code can call a failure.", "run_times": ["relaxations with a learned potential, and not DFT (109 atoms): 49 s on one shared H100.", "search for poses with the learned potential PET-MAD-S 1.6.0 and D3 (109 atoms): 1,720 s on 16 vCPUs (AMD EPYC).", "r²SCAN+rVV10 first steps from several poses in the DFT code, 3 runs (109 atoms): 912 to 1,067 s each on 8 vCPUs (AMD EPYC, Intel Xeon).", "r²SCAN+rVV10 relaxation, 4 runs (109 atoms): 122 to 2,763 s each on 8 vCPUs (AMD EPYC, Intel Xeon).", "r²SCAN+rVV10 single point, 2 runs (109 atoms): 703 to 1,243 s each on 16 vCPUs (Intel Xeon).", "rev-vdW-DF2 relaxation (109 atoms): 224 s on 8 vCPUs (AMD EPYC).", "rev-vdW-DF2 single point (109 atoms): 89 s on 16 vCPUs (Intel Xeon).", "vdW-DF2 relaxation (109 atoms): 1,768 s on 8 vCPUs (Intel Xeon).", "vdW-DF2 single point (109 atoms): 113 s on 16 vCPUs (AMD EPYC).", "optB88-vdW relaxation (109 atoms): 231 s on 8 vCPUs (AMD EPYC).", "optB88-vdW single point (109 atoms): 171 s on 16 vCPUs (AMD EPYC)."]}